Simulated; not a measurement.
{"formula": "SrYPd10", "space_group": "Pmmm", "property": "relaxed structure and formation energy", "method": {"name": "r²SCAN", "program": "dft", "known_error": "On alloys and other crystals with few anions or none in our tests, it missed measured formation enthalpies by 0.05 eV per atom and volumes by 1.5% on average. Its competing phases and elements may have used any of our builds. Put on one zero, their energies agreed within 0.13 meV per atom in nine of ten, but about one magnetic run in fifty ended in another state."}, "notes": ["A learned potential took the relaxation's first steps, and DFT finished it. No distortion of lower symmetry was looked for, except any that an order of spins or orbitals brings, so the crystal may be unstable against one.", "The hull is built from a list of measured and predicted phases of these elements, in the same method. Most of those were relaxed by a learned potential and then loosely by DFT, which in a few left the potential's cell as it was.", "In our tests the cohesive energies of 22 transition metals missed by 0.4 eV per atom on average, and a compound carries its elements' errors in proportion.", "The states at the Fermi level are averaged over about 0.1 eV.", "A label such as Pd1 counts that element's sites, in the structure's order.", "Our list of phases has no other structure of this formula, so none was compared."], "structure": {"cell": {"a": 4.446, "b": 5.315, "c": 9.212}, "sites": [["Sr", "1a", 0, 0, 0], ["Y", "1g", 0, 0.5, 0.5], ["Pd", "1d", 0.5, 0, 0.5], ["Pd", "1f", 0.5, 0.5, 0], ["Pd", "2q", 0, 0, 0.341], ["Pd", "2r", 0, 0.5, 0.1787], ["Pd", "4v", 0.5, 0.2519, 0.2547]], "relaxed_in": "r²SCAN", "before_relaxation": {"source": "a calculated one from the Alexandria database", "space_group": "Pmmm", "cell": {"a": 4.494, "b": 5.362, "c": 9.312}, "sites": [["Sr", "1a", 0, 0, 0], ["Y", "1g", 0, 0.5, 0.5], ["Pd", "1d", 0.5, 0, 0.5], ["Pd", "1f", 0.5, 0.5, 0], ["Pd", "2q", 0, 0, 0.3411], ["Pd", "2r", 0, 0.5, 0.1779], ["Pd", "4v", 0.5, 0.2519, 0.255]]}}, "values": {"formation_energy_eV_per_atom": -0.454, "energy_above_hull_meV_per_atom": 34, "cohesive_energy_eV_per_atom": 4.36, "band_gap_eV": 0.0, "states_at_fermi_level_per_eV_per_atom": 0.95, "unenhanced_sommerfeld_coefficient_mJ_per_K2_per_mol_of_atoms": 2.24, "density_g_per_cm3": 9.46, "volume_Å3_per_atom": 18.14, "magnetic_order": "none", "dimensions_of_bonding": 3, "is_polar": false, "nearest_neighbours_Å": {"Pd–Pd": 2.63, "Y–Pd": 2.96, "Sr–Pd": 3.13}, "neighbours": {"Sr": "18 Pd at 3.13 to 3.50 Å", "Y": "18 Pd (6 at 2.96 to 3.03 and 12 at 3.43 to 3.46 Å)", "Pd1": "8 Pd (4 at 2.63 and 4 at 2.66 Å) and 4 Y at 3.46 Å [distorted icosahedron]", "Pd2": "8 Pd (4 at 2.69 and 4 at 2.77 Å) and 4 Sr at 3.46 Å [distorted icosahedron]", "Pd3": "9 Pd at 2.66 to 3.05 Å, 2 Y at 3.03 Å and 1 Sr at 3.14 Å", "Pd4": "9 Pd at 2.68 to 3.29 Å, 1 Y at 2.96 Å and 2 Sr at 3.13 Å", "Pd5": "8 Pd at 2.63 to 2.71 Å, 2 Y at 3.43 Å and 2 Sr at 3.50 Å [icosahedron]"}, "lowest_mixture_of_other_formulas": [{"formula": "SrPd5", "space_group": "P6/mmm", "share_of_atoms": 0.5, "formation_energy_eV_per_atom": -0.382, "structure_is_from": "the Materials Project"}, {"formula": "YPd7", "space_group": "Fm-3m", "share_of_atoms": 0.333, "formation_energy_eV_per_atom": -0.448, "structure_is_by_analogy": true}, {"formula": "YPd3", "space_group": "Pm-3m", "share_of_atoms": 0.167, "formation_energy_eV_per_atom": -0.883, "structure_is_from": "the Materials Project"}], "energy_above_that_mixture_meV_per_atom": 34}, "notes_on_the_results": {"notes": ["The formation energy is relative to fcc Sr (ferromagnetic in r²SCAN, unlike the real metal; the moments lower that metal by about 8 meV per Sr atom), hcp Y (ferromagnetic in r²SCAN, unlike the real metal; the moments lower that metal by about 40 meV per Y atom) and fcc Pd (ferromagnetic in r²SCAN, unlike the real metal; the moments lower that metal by about 10 meV per Pd atom).", "No lower state came from starting with parallel or opposed spins."]}, "run_times": {"relaxation_and_ground_state": ["The learned potential PET-MAD, first guess at the structure, which DFT may not use (12 atoms): 17 s on 4 vCPUs (AMD EPYC).", "r²SCAN single point, 21 runs (12 atoms): from 16 s (144 k-points, light settings) to 54 s (144 k-points, spin-polarised, light settings) on 4 vCPUs (Intel Xeon), summing to 14 min.", "r²SCAN single point, 2 runs (12 atoms, 144 k-points, spin-polarised, light settings): 18 to 29 s each on 16 vCPUs (Intel Xeon).", "r²SCAN relaxation, 2 runs (12 atoms, 4 steps): 8 s (180 k-points) and 15 s (392 k-points) on 16 vCPUs (AMD EPYC).", "r²SCAN single point with band energies (12 atoms, 210 k-points, bands at 195 k-points): 22 s on 16 vCPUs (Intel Xeon).", "Together these used 83 vCPU-minutes."]}}